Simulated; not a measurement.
{"formula": "C14H12O5S", "space_group": "P-1", "property": "spin–orbit splittings at the band edges", "method": {"name": "r²SCAN with spin–orbit coupling", "program": "dft", "known_error": "In our tests on 11 semiconductors with no atom heavier than tellurium, r²SCAN's split-off energies were typically 5% under the measured ones (in Carrier and Wei, arXiv:cond-mat/0403409), while its gaps are usually too narrow, and its spin splittings have had only one test against measurement (Sakano et al., arXiv:1205.3005)."}, "notes": ["The bands, and so the gap, were made self-consistent with spin–orbit coupling, with no atom moved.", "The crystal has an inversion, which with time reversal keeps every level twofold, so no band's spins are split.", "Coordinates of k are in the reciprocal axes of the conventional cell.", "The remaining notes are on the crystal's structure and ground state.", "In a crystal of molecules, the gap in r²SCAN+rVV10 was typically 35 to 45% narrower than by G₀W₀ in our tests."], "structure": {"cell": {"a": 7.711, "b": 8.083, "c": 11.531, "alpha": 103.28, "beta": 109.76, "gamma": 100.71}, "sites": [["C", "2i", 0.0379, 0.1081, 0.1905], ["C", "2i", 0.0565, 0.7962, 0.6323], ["C", "2i", 0.0884, 0.8276, 0.7626], ["C", "2i", 0.0991, 0.1676, 0.4518], ["C", "2i", 0.1957, 0.0767, 0.2766], ["C", "2i", 0.223, 0.5008, 0.0137], ["C", "2i", 0.2269, 0.1037, 0.4066], ["C", "2i", 0.2552, 0.5444, 0.1437], ["C", "2i", 0.2435, 0.315, 0.8177], ["C", "2i", 0.2816, 0.3624, 0.9557], ["C", "2i", 0.3034, 0.6031, 0.4043], ["C", "2i", 0.3492, 0.4504, 0.22], ["C", "2i", 0.3771, 0.2682, 0.0312], ["C", "2i", 0.4085, 0.3116, 0.1606], ["H", "2i", 0.0149, 0.0857, 0.0896], ["H", "2i", 0.1221, 0.1936, 0.553], ["H", "2i", 0.1543, 0.7437, 0.5963], ["H", "2i", 0.1469, 0.5585, 0.3541], ["H", "2i", 0.1516, 0.5744, 0.955], ["H", "2i", 0.2101, 0.8, 0.8278], ["H", "2i", 0.2057, 0.6496, 0.1864], ["H", "2i", 0.2992, 0.2059, 0.7814], ["H", "2i", 0.348, 0.6025, 0.5042], ["H", "2i", 0.3491, 0.0761, 0.4711], ["H", "2i", 0.3592, 0.7359, 0.4017], ["H", "2i", 0.4251, 0.1609, 0.9886], ["O", "2i", 0.1561, 0.3866, 0.7442], ["O", "2i", 0.287, 0.9233, 0.0892], ["O", "2i", 0.3869, 0.4809, 0.346], ["O", "2i", 0.5011, 0.2191, 0.2386], ["O", "2i", 0.5057, 0.9694, 0.3169], ["S", "2i", 0.3729, 0.0257, 0.2244]], "relaxed_in": "r²SCAN+rVV10", "starting_structure": "a measured one from the Crystallography Open Database"}, "values": {"r²SCAN_gap_without_the_coupling_eV": 3.23, "r²SCAN_gap_with_the_coupling_eV": 3.23, "valence_top_at": "zone-boundary point k = (0, 0.5, 0)", "conduction_bottom_at": "zone-boundary point k = (0, 0, 0.5)", "valence_spin_splitting_meV": 0, "valence_spin_splitting_coefficient_α_eV_Å": 0, "conduction_spin_splitting_meV": 0, "conduction_spin_splitting_coefficient_α_eV_Å": 0}, "ground_state": {"method": "r²SCAN+rVV10", "program": "dft", "energy_above_hull_meV_per_atom": 269, "magnetic_order": "none"}, "notes_on_the_results": {"notes": ["Without the coupling, neither edge is a threefold level that lies clear of the other bands, so no split-off energy is given.", "The remaining notes are on the crystal's structure and ground state.", "Its volume ends 7% smaller than in the measured structure from which it began. The calculation leaves out thermal and zero-point expansion."]}, "run_times": {"this_property": ["r²SCAN single point, 2 runs (64 atoms): 13 s (18 k-points) and 41 s (72 k-points) on 16 vCPUs (Intel Xeon).", "r²SCAN single point with band energies, 2 runs (64 atoms, 18 k-points): 48 s (bands at 45 k-points) and 77 s (bands at 84 k-points) on 16 vCPUs (Intel Xeon).", "r²SCAN+SOC single point with band energies (64 atoms, 18 k-points, with a search for the band edges over many further k-points): 38 s on 16 vCPUs (Intel Xeon).", "Together these used 58 vCPU-minutes."]}}